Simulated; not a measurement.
{"reaction": "[Cu(C₁₀H₁₂N₂O₈)]²⁻ + H₂O + e⁻ ⇌ [Cu(C₁₀H₁₂N₂O₈)(H₂O)]³⁻", "what": "Reduction of Cu(II) with 1 × ethylenediaminetetraacetate, at a net charge of −2, to Cu(I), with no proton", "ligand": {"name": "ethylenediaminetetraacetate", "as_a_neutral_molecule": "C₁₀H₁₆N₂O₈", "SMILES_without_its_movable_protons,_and_with_its_donors_numbered": "[O-:3]C(=[O:7])C[N:1](CC([O-:4])=[O:8])CC[N:2](CC([O-:5])=[O:9])CC([O-:6])=[O:10]"}, "about": "An equilibrium in water at 25 °C and infinite dilution, of the sort that decides what wet etches, cleans and polishes dissolve and keep in solution. A complex here has one central atom, and is given in its lowest form found, with whatever number of bound waters that has. Ions and ligands are crossed to fill series, so many of these species would really precipitate, polymerise or react further, or form too slowly to be seen, and none of that is considered.", "series": ["Reduction of M(II) with 1 × ethylenediaminetetraacetate, at a net charge of −2, to M(I), with no proton", "Reduction of Cu(II) with 1 × L, at a net charge of −2, to Cu(I), with no proton", "Reduction of Cu(II) with n × ethylenediaminetetraacetate, at a net charge of +2 − 4n, to Cu(I), with no proton", "Reduction of Cu(II) with 1 × ethylenediaminetetraacetate, at a net charge of q, to Cu(I), with no proton"], "method": {"solvent": "There are two models of the water, both inside a continuum. The fuller one gives each solute 12 explicit outer waters, beyond any that are bound to its centre. The other has no outer waters. The continuum has no hydrogen bonds, and hydrates small or highly charged ions too weakly, so without outer waters a reaction that neutralises charge is often too favourable by many powers of ten.", "structures": "The learned potential OrbMol-v2, with a cheap continuum and corrections from DFT, searched the number of bound waters, the donors, the protons' places, the shape and the conformation. The lowest forms were then relaxed in B3LYP-D4 by PySCF, in C-PCM water with SMD's radii, with def2-SVP on H to F, def2-TZVP on heavier atoms (less the main groups' f functions), and diffuse functions on N, chalcogens and halogens. They were ranked by their free energy in ωB97M-V, the main method, less 8 kJ/mol for each bound water, which is our estimate of its gain from outer waters. The lowest was given outer waters, as were any close second and any likely form with one or two more bound waters, which may last only among outer ones. The lowest of those was then taken, by that method and the potential's vibrations, or by DFT's own where those were in doubt. It's used in every method. The model with no outer waters uses the form from which that cluster was begun, which needn't be its own lowest. Except under its clusters, a species is described below as it is with no outer waters.", "outer_waters": "The learned potential searched about 250 arrangements of the outer waters on that form, and B3LYP-D4 relaxed the whole of the likeliest cluster in which the solute keeps its protons and ligands. Its vibrations are from one-sided differences of DFT's forces, less the potential's estimate of their anharmonic error. A solute X has the chemical potential of X(H₂O)₁₂, less that of (H₂O)₁₂ at a twelfth of the liquid's concentration. One minimum so stands for the liquid's many arrangements. Bound waters may come off as it relaxes, which leaves more than 12 outer ones, and those further ones are subtracted at water's own chemical potential. The solute's conformation isn't searched again among the waters, so it may keep an inner hydrogen bond that they would really open. A free ligand, or an ion with only water's ligands, usually has the mean of two or three independent searches. Any CCSD(T) value with outer waters is ωB97M-V's, plus what CCSD(T) changes in the reaction without them, in which each proton is for this counted as H₃O⁺ less H₂O. There is none if a species has another form among the waters.", "free_energies": "All methods share the terms for nuclear motion: a rigid rotor with B3LYP-D4's unscaled harmonic vibrations, from differences of its forces, with Grimme's free-rotor entropy for modes under about 100 cm⁻¹. Small imaginary wavenumbers, which waters' nearly free turns often give, count as real. The terms include the spin's multiplicity and the symmetry number, which for a complex and its clusters is that of its donors on the nearest ideal polyhedron, halved if it's chiral and its ligand isn't. A linear complex has the whole molecule's, if that is larger. Other forms, conformers and orbital degeneracy aren't counted. Solutes are at 1 mol/L, and water is the pure liquid.", "stand_ins": "So it searched again, with a closed-shell element standing in for the centre, for the forms and outer waters of [Cu(C₁₀H₁₂N₂O₈)]²⁻. DFT relaxed both results with the real element, and the second was taken if it was clearly lower or a new form.", "energies": "Final energies are single points by PySCF, in the def2-TZVPD basis with density fitting, in SMD's continuum of water at 25 °C, with SMD18's radii for Br and I and at least 2 Å for each metal. Elements past Kr have def2's scalar-relativistic core potentials, and there is no other relativity, no spin–orbit coupling and no counterpoise correction. The second continuum is C-PCM, with 1.2 times the van der Waals radii (1.32 Å for H, and at least 2.4 Å for metals) and no surface tensions. The values in a vacuum are on the same structures. There most ions with two or more negative charges don't bind their last electrons, which only the basis holds in. Open shells are unrestricted. Several fillings of the centre's open shell were tried where its levels lie close.", "water": "With outer waters, a water molecule's chemical potential is the step from (H₂O)₁₂ to (H₂O)₁₃, by the means of about 16 searches of each. Without them, it's that of one molecule in the continuum, at 55.34 mol/L.", "protons": "With outer waters, the proton's chemical potential is calculated, as the step from (H₂O)₁₂ to H⁺(H₂O)₁₂. Without them it isn't calculated: its hydration free energy is −1112.5 kJ/mol, which Tissandier and colleagues derived from measurements (as given by Kelly, Cramer and Truhlar, J. Phys. Chem. B 111, 408).", "electrons": "The electron is at the standard hydrogen electrode, with H₂ gas at 1 bar calculated in the same method.", "properties": "Charges, spins and Wiberg's bond orders are of ωB97M-V's orbitals in SMD, in intrinsic atomic orbitals that are built on the free atoms' Hartree–Fock orbitals. The frontier levels are that calculation's too, where the lowest empty one is often a diffuse state, and the dipole is about the centre of mass.", "tests": "Of 464 species that were searched again with twice the starts, 13 came out over 14 kJ/mol lower with outer waters, which is 2.5 powers of ten in a constant, and 13 as much higher. The largest fall was 25 kJ/mol. Of 925 searches of outer waters on ions that had several, 1 ended over 25 kJ/mol above their middle one, or the lower of two. Such a stray is left out, but wouldn't be noticed in a complex with a ligand, which nearly always has only one. In 189 reactions with no outer waters, ωB97M-V/def2-QZVPPD was 2.9 kJ/mol from the main method on average (4.2% of their free energies' mean size). In 189 reactions with no outer waters, ωB97M-V by Psi4 was 0.9 kJ/mol from the main method on average (1.3% of their free energies' mean size).", "runs": "The runs below include those on rival forms, whose warnings needn't apply to the forms that are used."}, "results": [{"model": "with 12 outer waters", "equation": "[Cu(C₁₀H₁₂N₂O₈)]²⁻ + H₂O + e⁻ ⇌ [Cu(C₁₀H₁₂N₂O₈)(H₂O)]³⁻", "known_error": "Against 76 potentials that were measured, or follow from measured constants, ωB97M-V's values with 12 outer waters were 0.20 V off on average (34% of their mean size), with a mean error of +0.12. The other methods' average misses were: PBE0-D3(BJ) 0.19, r²SCAN-D4 0.31, CCSD(T) 0.08 (on 12). Between like-charged cases that differ only in the ion or the ligand, the 104 changes were off by 35% of their measured mean size, and 96% of the 83 of 0.2 V or more had the right sign. Within one oxidation state, the 46 changes were off by 14% of their measured mean size, and 100% of the 35 of 0.2 V or more had the right sign. The check of ωB97M-V, whose marks were 0.3 V, 50% and 85%, was passed. For the 12 with this ion, the mean error was −0.09, with a standard deviation of 0.09. For the 2 with this ligand, the mean error was +0.21. Too few have this case's charges to give an error for those.", "scatter": "Independent searches of one solute's outer waters scatter by about 6 kJ/mol, which here is a standard deviation of about 0.08 in the value.", "standard potential against the hydrogen electrode, in V": {"ωB97M-V": -0.57, "PBE0-D3(BJ)": -0.57, "r²SCAN-D4": -0.81}, "agreement": "The 3 methods agree in sign, and span 0.24, or 42% of ωB97M-V's value. They share the structures and the model of the water, whose errors aren't in that spread."}, {"model": "with no outer waters", "equation": "[Cu(C₁₀H₁₂N₂O₈)]²⁻ + H₂O + e⁻ ⇌ [Cu(C₁₀H₁₂N₂O₈)(H₂O)]³⁻", "known_error": "Against 76 potentials that were measured, or follow from measured constants, ωB97M-V's values with no outer waters were 0.47 V off on average (83% of their mean size), with a mean error of +0.43. The other methods' average misses were: PBE0-D3(BJ) 0.36, r²SCAN-D4 0.27, LC-ωPBE-D3(BJ) 0.44, CCSD(T) 0.29 (on 12). Between like-charged cases that differ only in the ion or the ligand, the 104 changes were off by 29% of their measured mean size, and 99% of the 83 of 0.2 V or more had the right sign. Within one oxidation state, the 46 changes were off by 18% of their measured mean size, and 100% of the 35 of 0.2 V or more had the right sign. The check of ωB97M-V, whose marks were 0.3 V, 50% and 85%, was missed. For the 12 with this ion, the mean error was +0.38, with a standard deviation of 0.18. For the 2 with this ligand, the mean error was +0.11. Too few have this case's charges to give an error for those.", "standard potential against the hydrogen electrode, in V": {"ωB97M-V": -0.81, "PBE0-D3(BJ)": -1.01, "r²SCAN-D4": -1.19, "LC-ωPBE-D3(BJ)": -0.9}, "agreement": "The 4 methods agree in sign, and span 0.38, or 47% of ωB97M-V's value. They share the structures and the model of the water, whose errors aren't in that spread.", "in_another_continuum": {"ωB97M-V in C-PCM": -0.99}}], "free_energy's_parts_kJ_per_mol, with H₂ as the reductant": {"ωB97M-V energy in a vacuum": 1825.8, "ωB97M-V SMD solvation": -641.1, "the protons' cited hydration": -1112.5, "B3LYP-D4 nuclear motion, with spin and symmetry": 6.5, "total with no outer waters": 78.6, "ωB97M-V change to the model with outer waters": -23.7, "total with 12 outer waters": 54.9}, "species": [{"species": "[Cu(C₁₀H₁₂N₂O₈)]²⁻", "spin": "doublet", "spins_tried": ["doublet"], "ωB97M-V_⟨S²⟩": 0.752, "coordination_number": 6, "shape": "distorted octahedral", "opposite_each_other": ["amine N of C₁₀H₁₂N₂O₈ and carboxyl O of C₁₀H₁₂N₂O₈", "amine N of C₁₀H₁₂N₂O₈ and carboxyl O of C₁₀H₁₂N₂O₈", "carboxyl O of C₁₀H₁₂N₂O₈ and carboxyl O of C₁₀H₁₂N₂O₈"], "bonds_to_the_centre": [{"donor": "carboxyl O of C₁₀H₁₂N₂O₈", "B3LYP-D4_lengths_Å": [1.963, 1.963, 2.15, 2.156], "ωB97M-V_bond_orders": [0.22, 0.22, 0.14, 0.14]}, {"donor": "amine N of C₁₀H₁₂N₂O₈", "B3LYP-D4_lengths_Å": [2.27, 2.273], "ωB97M-V_bond_orders": [0.08, 0.08]}], "ωB97M-V_charges_e": {"Cu": 1.39, "C₁₀H₁₂N₂O₈": -3.39}, "ωB97M-V_spin_on_the_centre": 0.76, "ωB97M-V_levels_eV": {"highest filled": -8.419, "lowest empty": 0.148}, "ωB97M-V_dipole_D": 19.84, "ωB97M-V_SMD_solvation_energy_kJ_per_mol": -767.1, "B3LYP-D4_zero_point_energy_kJ_per_mol": 621.0, "symmetry_number": 1.0, "searched": {"relaxations by the learned potential": 2016, "constitutions ranked by DFT": 123, "forms that DFT began to relax": 26}, "other_forms": [{"form": "[Cu(C₁₀H₁₂N₂O₈)(H₂O)]²⁻", "spin": "doublet", "shape": "octahedral", "donors": {"amine N of C₁₀H₁₂N₂O₈": 2, "carboxyl O of C₁₀H₁₂N₂O₈": 3, "H₂O": 1}, "free_energy_above_it_with_no_outer_waters_kJ_per_mol": {"ωB97M-V": 14.4, "PBE0-D3(BJ)": 11.0, "r²SCAN-D4": 10.7, "LC-ωPBE-D3(BJ)": 14.7}}, {"form": "[Cu(C₁₀H₁₂N₂O₈)(H₂O)]²⁻", "spin": "doublet", "shape": "square pyramidal", "donors": {"amine N of C₁₀H₁₂N₂O₈": 2, "carboxyl O of C₁₀H₁₂N₂O₈": 2, "H₂O": 1}, "free_energy_above_it_with_no_outer_waters_kJ_per_mol": {"ωB97M-V": 30.1, "PBE0-D3(BJ)": 22.6, "r²SCAN-D4": 18.4, "LC-ωPBE-D3(BJ)": 25.2}}], "B3LYP-D4_harmonic_wavenumbers_cm⁻¹": "32 36 41 51 70 91 104 128 157 158 177 188 201 224 233 253 273 297 327 345 359 385 390 416 455 459 494 504 539 549 577 592 622 664 715 720 731 737 853 874 923 925 928 932 975 980 983 986 1014 1019 1080 1150 1152 1153 1210 1235 1269 1294 1297 1308 1331 1333 1337 1351 1355 1379 1395 1398 1400 1406 1409 1430 1435 1444 1448 1466 1475 1591 1593 1611 1624 3007 3016 3026 3028 3044 3044 3098 3099 3100 3102 3104 3115", "B3LYP-D4_atoms_Å": "Cu 0.000 0.000 0.000; O 1.415 -0.650 -1.482; C 2.427 -1.265 -1.019; O 3.276 -1.863 -1.718; C 2.605 -1.318 0.510; N 1.915 -0.236 1.202; C 2.589 1.059 1.074; C 1.761 2.165 0.415; O 0.631 1.856 -0.104; O 2.231 3.318 0.394; C 1.464 -0.537 2.567; C 0.260 0.316 2.976; N -0.890 0.111 2.086; C -1.821 1.229 1.990; C -2.544 1.295 0.631; O -1.995 0.729 -0.366; O -3.618 1.937 0.582; C -1.555 -1.183 2.268; C -1.258 -2.227 1.189; O -0.614 -1.859 0.145; O -1.674 -3.387 1.363; H 2.178 -2.279 0.834; H 3.685 -1.345 0.738; H 3.498 0.952 0.460; H 2.925 1.431 2.056; H 2.274 -0.371 3.302; H 1.202 -1.603 2.613; H 0.529 1.381 2.947; H 0.002 0.076 4.024; H -1.259 2.171 2.083; H -2.580 1.219 2.792; H -1.301 -1.626 3.246; H -2.648 -1.048 2.267", "forms_compared_with_outer_waters": {"about": "Each is from its own search, and as DFT left it. Their free energies are by ωB97M-V and the learned potential's vibrations, and are unsure by about 10 kJ/mol. ", "forms": [{"form": "[Cu(C₁₀H₁₂N₂O₈)]²⁻", "spin": "doublet", "shape": "octahedral", "donors": {"carboxyl O of C₁₀H₁₂N₂O₈": 4, "amine N of C₁₀H₁₂N₂O₈": 2}, "free_energy_kJ_per_mol": 0}, {"form": "[Cu(C₁₀H₁₂N₂O₈)(H₂O)]²⁻", "spin": "doublet", "shape": "octahedral", "donors": {"amine N of C₁₀H₁₂N₂O₈": 2, "carboxyl O of C₁₀H₁₂N₂O₈": 3, "H₂O": 1}, "free_energy_kJ_per_mol": 13}]}, "its_clusters_with_outer_waters": [{"hydrogen_bonds_given_to_the_outer_waters": 0, "hydrogen_bonds_taken_from_them": 10, "ωB97M-V_charge_on_them_e": -0.61, "B3LYP-D4_bonds_to_the_centre_Å": {"carboxyl O of C₁₀H₁₂N₂O₈": [1.97, 1.972, 2.058, 2.308], "amine N of C₁₀H₁₂N₂O₈": [2.157, 2.301]}, "ωB97M-V_chemical_potential_less_that_with_no_outer_waters_kJ_per_mol": -25.3}], "the_first_cluster's_B3LYP-D4_atoms_Å": "Cu 0.000 0.000 0.000; O 0.919 -0.578 -1.748; C 2.129 -0.923 -1.632; O 2.785 -1.451 -2.576; C 2.843 -0.756 -0.285; N 2.217 0.241 0.566; C 2.538 1.623 0.216; C 1.335 2.485 -0.184; O 0.212 1.919 -0.395; O 1.509 3.716 -0.310; C 2.173 -0.034 2.004; C 1.003 0.687 2.677; N -0.317 0.319 2.109; C -1.316 1.390 2.214; C -2.348 1.368 1.081; O -2.250 0.476 0.193; O -3.221 2.280 1.098; C -0.814 -0.973 2.612; C -0.515 -2.153 1.698; O -0.238 -1.899 0.475; O -0.587 -3.306 2.168; H 2.788 -1.742 0.202; H 3.910 -0.552 -0.480; H 3.224 1.645 -0.646; H 3.062 2.136 1.040; H 3.102 0.288 2.512; H 2.089 -1.121 2.145; H 1.126 1.772 2.560; H 1.025 0.475 3.759; H -0.807 2.361 2.156; H -1.849 1.361 3.180; H -0.422 -1.188 3.619; H -1.911 -0.939 2.696; O -3.083 3.777 -1.319; H -3.259 3.258 -0.505; H -2.263 4.277 -1.096; O -2.588 1.254 -2.470; H -2.504 0.870 -1.570; H -2.727 2.205 -2.265; O 5.125 -0.087 -3.340; H 5.850 -0.522 -2.867; H 4.323 -0.570 -3.049; O 2.111 -4.397 2.375; H 2.404 -4.438 1.431; H 1.223 -3.995 2.336; O 2.753 -4.741 -0.266; H 1.901 -4.471 -0.687; H 3.449 -4.253 -0.761; O -1.040 -5.515 0.548; H -0.627 -5.199 -0.281; H -0.934 -4.733 1.140; O 1.017 -3.083 -3.882; H 1.704 -2.459 -3.541; H 1.511 -3.779 -4.340; O -0.863 5.172 -0.340; H -1.256 5.052 0.554; H -0.035 4.635 -0.340; O 0.873 -6.965 2.021; H 0.167 -6.575 1.457; H 1.405 -6.178 2.263; O -2.342 4.725 2.002; H -2.687 3.828 1.770; H -1.855 4.598 2.830; O 0.339 -3.952 -1.324; H 0.131 -3.162 -0.775; H 0.501 -3.634 -2.242; O 4.647 -3.321 -1.753; H 4.034 -2.629 -2.096; H 4.916 -3.826 -2.534"}, {"species": "[Cu(C₁₀H₁₂N₂O₈)(H₂O)]³⁻", "spin": "singlet", "coordination_number": 5, "shape": "distorted trigonal bipyramidal", "bonds_to_the_centre": [{"donor": "carboxyl O of C₁₀H₁₂N₂O₈", "B3LYP-D4_lengths_Å": [2.155, 2.37], "ωB97M-V_bond_orders": [0.12, 0.08]}, {"donor": "amine N of C₁₀H₁₂N₂O₈", "B3LYP-D4_lengths_Å": [2.219, 2.333], "ωB97M-V_bond_orders": [0.08, 0.07]}, {"donor": "H₂O", "B3LYP-D4_lengths_Å": [2.157], "ωB97M-V_bond_orders": [0.12]}], "ωB97M-V_charges_e": {"Cu": 0.69, "C₁₀H₁₂N₂O₈": -3.58, "H₂O": -0.11}, "most_positive_proton": {"on": "O", "ωB97M-V_charge_e": 0.376, "B3LYP-D4_bond_length_Å": 0.993}, "ωB97M-V_levels_eV": {"highest filled": -6.985, "lowest empty": 0.997}, "ωB97M-V_dipole_D": 13.63, "ωB97M-V_SMD_solvation_energy_kJ_per_mol": -1439.0, "B3LYP-D4_zero_point_energy_kJ_per_mol": 681.2, "symmetry_number": 0.5, "searched": {"relaxations by the learned potential": 1188, "constitutions ranked by DFT": 85, "forms that DFT began to relax": 17}, "other_forms": [{"form": "[Cu(C₁₀H₁₂N₂O₈)]³⁻", "spin": "singlet", "shape": "trigonal bipyramidal", "donors": {"carboxyl O of C₁₀H₁₂N₂O₈": 3, "amine N of C₁₀H₁₂N₂O₈": 2}, "free_energy_above_it_with_no_outer_waters_kJ_per_mol": {"ωB97M-V": -6.0, "PBE0-D3(BJ)": -4.7, "r²SCAN-D4": -2.6, "LC-ωPBE-D3(BJ)": -11.1}}, {"form": "[Cu(C₁₀H₁₂N₂O₈)(H₂O)]³⁻", "spin": "singlet", "shape": "trigonal bipyramidal", "donors": {"amine N of C₁₀H₁₂N₂O₈": 2, "carboxyl O of C₁₀H₁₂N₂O₈": 2, "H₂O": 1}, "free_energy_above_it_with_no_outer_waters_kJ_per_mol": {"ωB97M-V": 4.1, "PBE0-D3(BJ)": 3.5, "r²SCAN-D4": 2.6, "LC-ωPBE-D3(BJ)": 3.2}}], "B3LYP-D4_harmonic_wavenumbers_cm⁻¹": "22 35 41 45 58 66 70 76 84 95 97 120 129 157 178 182 206 212 225 235 253 264 318 340 348 354 404 418 439 498 520 532 583 597 604 639 656 667 717 724 736 754 822 840 850 862 922 930 932 937 978 989 999 1016 1018 1044 1074 1126 1141 1151 1204 1270 1276 1278 1286 1304 1307 1349 1355 1362 1364 1389 1415 1417 1423 1425 1432 1445 1447 1451 1453 1458 1468 1565 1570 1575 1584 1634 2975 2984 2994 2996 2996 2999 3077 3086 3091 3094 3096 3116 3257 3279", "B3LYP-D4_atoms_Å": "Cu 0.000 0.000 0.000; O -2.713 1.048 -1.570; C -3.314 -0.058 -1.690; O -4.458 -0.189 -2.200; C -2.620 -1.361 -1.257; N -1.789 -1.312 -0.047; C -1.143 -2.619 0.129; C 0.034 -2.874 -0.828; O 0.657 -1.878 -1.289; O 0.327 -4.080 -1.051; C -2.584 -0.932 1.135; C -1.730 -0.430 2.296; N -0.947 0.780 1.984; C 0.162 0.927 2.923; C 1.361 0.009 2.640; O 1.524 -0.427 1.462; O 2.145 -0.214 3.598; C -1.810 1.962 1.977; C -1.170 3.296 1.552; O -1.699 4.331 2.034; O -0.205 3.304 0.733; H -3.401 -2.138 -1.151; H -1.983 -1.662 -2.104; H -1.874 -3.444 0.029; H -0.724 -2.684 1.144; H -3.195 -1.784 1.490; H -3.290 -0.147 0.833; H -2.396 -0.249 3.163; H -1.030 -1.218 2.606; H -0.160 0.781 3.972; H 0.560 1.951 2.855; H -2.636 1.794 1.269; H -2.273 2.117 2.971; O -0.133 1.659 -1.373; H -0.146 2.317 -0.629; H -1.092 1.444 -1.520", "forms_compared_with_outer_waters": {"about": "Each is from its own search, and as DFT left it. Their free energies are by ωB97M-V and the learned potential's vibrations, and are unsure by about 10 kJ/mol. ", "forms": [{"form": "[Cu(C₁₀H₁₂N₂O₈)(H₂O)]³⁻", "spin": "singlet", "shape": "tetrahedral", "donors": {"amine N of C₁₀H₁₂N₂O₈": 2, "carboxyl O of C₁₀H₁₂N₂O₈": 1, "H₂O": 1}, "free_energy_kJ_per_mol": 0}, {"form": "[Cu(C₁₀H₁₂N₂O₈)]³⁻", "spin": "singlet", "shape": "trigonal bipyramidal", "donors": {"carboxyl O of C₁₀H₁₂N₂O₈": 3, "amine N of C₁₀H₁₂N₂O₈": 2}, "free_energy_kJ_per_mol": 23}]}, "its_clusters_with_outer_waters": [{"its_form_in_this_cluster": {"form": "[Cu(C₁₀H₁₂N₂O₈)(H₂O)]³⁻", "spin": "singlet", "shape": "tetrahedral", "donors": {"amine N of C₁₀H₁₂N₂O₈": 2, "carboxyl O of C₁₀H₁₂N₂O₈": 1, "H₂O": 1}}, "hydrogen_bonds_given_to_the_outer_waters": 0, "hydrogen_bonds_taken_from_them": 13, "ωB97M-V_charge_on_them_e": -0.93, "B3LYP-D4_bonds_to_the_centre_Å": {"carboxyl O of C₁₀H₁₂N₂O₈": [2.13], "amine N of C₁₀H₁₂N₂O₈": [2.148, 2.272], "H₂O": [2.132]}, "ωB97M-V_chemical_potential_less_that_with_no_outer_waters_kJ_per_mol": -47.1}], "the_first_cluster's_B3LYP-D4_atoms_Å": "Cu 0.000 0.000 0.000; O -1.918 1.756 -1.915; C -2.875 0.968 -1.671; O -4.072 1.348 -1.529; C -2.596 -0.541 -1.573; N -1.900 -0.945 -0.334; C -1.582 -2.379 -0.388; C -0.348 -2.759 -1.208; O 0.336 -1.864 -1.763; O -0.090 -4.002 -1.236; C -2.702 -0.635 0.872; C -1.850 -0.518 2.133; N -0.834 0.549 2.040; C 0.254 0.324 2.990; C 1.244 -0.752 2.535; O 1.422 -0.916 1.295; O 1.869 -1.397 3.423; C -1.442 1.871 2.184; C -0.707 3.059 1.560; O -1.381 4.132 1.505; O 0.473 2.948 1.132; H -3.555 -1.081 -1.660; H -1.963 -0.823 -2.424; H -2.442 -2.965 -0.766; H -1.384 -2.741 0.631; H -3.482 -1.402 1.032; H -3.231 0.310 0.700; H -2.521 -0.353 2.999; H -1.329 -1.467 2.322; H -0.123 0.073 3.998; H 0.843 1.248 3.085; H -2.432 1.859 1.712; H -1.620 2.122 3.250; O 0.647 1.582 -1.275; H 0.696 2.232 -0.542; H -0.268 1.681 -1.649; O 3.699 -1.991 0.215; H 2.891 -1.561 0.586; H 3.469 -2.180 -0.725; O -4.612 3.995 -1.106; H -4.453 3.035 -1.292; H -3.725 4.385 -1.254; O -4.151 4.161 1.690; H -3.165 4.121 1.683; H -4.395 4.089 0.741; O 1.411 -1.123 6.094; H 2.085 -1.688 6.499; H 1.567 -1.206 5.118; O 0.613 -5.057 1.307; H 0.367 -4.666 0.444; H 1.405 -4.556 1.609; O 2.879 0.966 -2.752; H 3.191 1.791 -3.148; H 2.077 1.225 -2.241; O 2.904 -2.502 -2.401; H 2.850 -3.482 -2.392; H 1.962 -2.237 -2.234; O -1.807 4.456 -1.275; H -1.846 3.504 -1.533; H -1.703 4.432 -0.299; O 2.879 -3.721 2.277; H 3.289 -3.320 1.479; H 2.535 -2.928 2.755; O 1.037 4.977 -0.739; H 0.160 4.925 -1.165; H 0.938 4.345 0.010; O 2.156 -5.195 -2.130; H 1.322 -4.756 -1.810; H 2.537 -5.604 -1.338; O -6.088 -0.218 -0.572; H -5.344 0.326 -0.935; H -6.888 0.277 -0.802"}], "run_times": ["a search by a learned potential (OrbMol-v2, with a cheap continuum), with single points by B3LYP-D4 in C-PCM water in PySCF, 2 runs (39 to 42 atoms): 1,401 to 1,837 s each on 16 vCPUs (AMD EPYC, Intel Xeon).", "relaxation of the likeliest forms by B3LYP-D4 in C-PCM water, in PySCF, 6 runs (36 to 39 atoms): 569 to 2,997 s each on 16 vCPUs (AMD EPYC, Intel Xeon).", "a search by a learned potential (OrbMol-v2, with a cheap continuum), with single points and forces by B3LYP-D4 in C-PCM water in PySCF, 4 runs (39 to 45 atoms): 2,287 to 4,174 s each on 16 vCPUs (AMD EPYC).", "relaxation of the likeliest forms by B3LYP-D4 in C-PCM water, in PySCF, 2 runs (39 atoms): 766 to 1,897 s each on 32 vCPUs (AMD EPYC).", "a search by a learned potential (OrbMol-v2, with a cheap continuum and a closed-shell stand-in for the centre), with single points by B3LYP-D4 in C-PCM water in PySCF (42 atoms): 2,779 s on 16 vCPUs (AMD EPYC).", "a search by a learned potential (OrbMol-v2, with a cheap continuum and a closed-shell stand-in for the centre), with single points and forces by B3LYP-D4 in C-PCM water in PySCF, 2 runs (42 to 45 atoms): 4,203 to 4,869 s each on 16 vCPUs (AMD EPYC).", "a search by a learned potential (OrbMol-v2, with a cheap continuum), with single points by B3LYP-D4 in C-PCM water in PySCF (3 atoms): 18 s on 8 vCPUs (AMD EPYC).", "relaxation of the likeliest forms by B3LYP-D4 in C-PCM water, in PySCF (3 atoms): 17 s on 4 vCPUs (AMD EPYC).", "vibrations by B3LYP-D4 in C-PCM water, in PySCF, 2 runs (2 to 3 atoms): 5 to 7 s each on 4 vCPUs (AMD EPYC).", "def2-TZVPD single points in PySCF, in four functionals in SMD water, and in ωB97M-V also in C-PCM and a vacuum, 2 runs (2 to 3 atoms): 5 to 11 s each on 4 vCPUs (AMD EPYC).", "def2-TZVPD single points in PySCF, in four functionals in SMD water, and in ωB97M-V also in C-PCM and a vacuum, 11 runs (33 to 39 atoms): 1,017 to 2,984 s each on 16 vCPUs (AMD EPYC, Intel Xeon).", "vibrations by B3LYP-D4 in C-PCM water, in PySCF, 9 runs (33 to 36 atoms): 1,057 to 2,507 s each on 32 vCPUs (AMD EPYC, Intel Xeon).", "a search for forms with more bound waters by a learned potential (OrbMol-v2, with a cheap continuum), with single points by B3LYP-D4 in C-PCM water in PySCF (36 atoms): 166 s on 16 vCPUs (AMD EPYC).", "a search of outer waters by a learned potential (OrbMol-v2, with a cheap continuum), 5 runs (69 to 72 atoms): 1,209 to 2,396 s each on 32 vCPUs (AMD EPYC, Intel Xeon).", "relaxation with outer waters by B3LYP-D4 in C-PCM water, in PySCF, 8 runs (69 to 72 atoms): 1,637 to 5,037 s each on 32 vCPUs (AMD EPYC, Intel Xeon).", "a search of outer waters by a learned potential (OrbMol-v2, with a cheap continuum), with a closed-shell stand-in for the centre, 3 runs (69 to 72 atoms): 1,405 to 2,324 s each on 32 vCPUs (AMD EPYC, Intel Xeon).", "def2-TZVPD single points in PySCF, in three functionals in SMD water, 5 runs (69 to 72 atoms): 2,005 to 2,619 s each on 60 vCPUs (AMD EPYC, Intel Xeon).", "vibrations with outer waters by B3LYP-D4 in C-PCM water, in PySCF, 14 runs (69 to 72 atoms): 3,087 to 7,273 s each on 32 vCPUs (AMD EPYC, Intel Xeon).", "relaxation by B3LYP-D4 in C-PCM water, in PySCF (2 atoms): 17 s on 4 vCPUs (AMD EPYC)."]}